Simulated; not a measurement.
{"formula": "C2H5BrN6PbS", "space_group": "P2_1/c", "property": "spin–orbit splittings at the band edges", "method": {"name": "r²SCAN with spin–orbit coupling", "program": "dft", "known_error": "In our tests on 11 semiconductors with no atom heavier than tellurium, r²SCAN's split-off energies were typically 5% under the measured ones (in Carrier and Wei, arXiv:cond-mat/0403409), while its gaps are usually too narrow, and its spin splittings have had only one test against measurement (Sakano et al., arXiv:1205.3005)."}, "notes": ["The bands, and so the gap, were made self-consistent with spin–orbit coupling, with no atom moved.", "The crystal has an inversion, which with time reversal keeps every level twofold, so no band's spins are split.", "Coordinates of k are in the reciprocal axes of the conventional cell.", "The remaining notes are on the crystal's structure and ground state.", "Without spin–orbit coupling, the gap in r²SCAN+rVV10 of a halide of Tl or Pb is typically about 10% too narrow.", "With spin–orbit coupling a gap in r²SCAN+rVV10 is usually too narrow, so it needn't be nearer the real one than the gap without."], "caution": "The crystal's structure or ground state is in some doubt; see the notes after the results.", "structure": {"cell": {"a": 9.822, "b": 11.415, "c": 7.498, "beta": 106.67}, "sites": [["Pb", "4e", 0.1541, 0.1618, 0.4294], ["C", "4e", 0.114, 0.7395, 0.9215], ["C", "4e", 0.2599, 0.6062, 0.8738], ["N", "4e", 0.0651, 0.6355, 0.9505], ["N", "4e", 0.1585, 0.5512, 0.9236], ["N", "4e", 0.2383, 0.7231, 0.8733], ["N", "4e", 0.3238, 0.6939, 0.3209], ["N", "4e", 0.3609, 0.0643, 0.2994], ["N", "4e", 0.3754, 0.5567, 0.8406], ["H", "4e", 0.2616, 0.6217, 0.277], ["H", "4e", 0.341, 0.0769, 0.159], ["H", "4e", 0.4028, 0.669, 0.4369], ["H", "4e", 0.4302, 0.6053, 0.7694], ["H", "4e", 0.4548, 0.1036, 0.3651], ["S", "4e", 0.0387, 0.6266, 0.4323], ["Br", "4e", 0.3576, 0.1221, 0.8323]], "relaxed_in": "r²SCAN+rVV10", "starting_structure": "a measured one from the Crystallography Open Database"}, "values": {"r²SCAN_gap_without_the_coupling_eV": 3.45, "r²SCAN_gap_with_the_coupling_eV": 3.11, "valence_top_at": "Γ", "conduction_bottom_at": "near k = (0.42, 0, −0.12)", "valence_spin_splitting_meV": 0, "valence_spin_splitting_coefficient_α_eV_Å": 0, "conduction_spin_splitting_meV": 0, "conduction_spin_splitting_coefficient_α_eV_Å": 0}, "ground_state": {"method": "r²SCAN+rVV10", "program": "dft", "energy_above_hull_meV_per_atom": 262, "magnetic_order": "none"}, "notes_on_the_results": {"notes": ["Without the coupling, neither edge is a threefold level that lies clear of the other bands, so no split-off energy is given.", "The remaining notes are on the crystal's structure and ground state.", "The ground state's band edges weren't searched for again with spin–orbit coupling, so its gap with that may be too wide."]}, "run_times": {"this_property": ["r²SCAN single point, 2 runs (64 atoms): 10 s (12 k-points) and 14 s (48 k-points) on 16 vCPUs (AMD EPYC).", "r²SCAN single point with band energies, 3 runs (64 atoms, 12 k-points): from 11 s (bands at 10 k-points) to 36 s (bands at 63 k-points) on 16 vCPUs (AMD EPYC), summing to 62 s.", "r²SCAN+SOC single point with band energies (64 atoms, 12 k-points, with a search for the band edges over many further k-points): 2.0 min on 16 vCPUs (Intel Xeon).", "Together these used 55 vCPU-minutes."]}}